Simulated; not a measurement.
{"formula": "C12H14N4O4", "space_group": "Fdd2", "property": "electric field gradients and quadrupole couplings", "method": {"name": "r²SCAN+rVV10", "program": "dft", "known_error": "In our tests on 74 crystals, 83 quadrupole couplings of various elements lay typically 10% from the measured ones, and within 25% four times in five, though small ones can be far off."}, "notes": ["The gradients are for atoms at rest. Vzz is the tensor's principal value of largest size. A coupling is the size of eQVzz/h, for the isotope's tabulated quadrupole moment Q (Stone, IAEA, INDC(NDS)-0833, 2021). A site's number counts its element's sites in the structure's order.", "Our tests had no ²H, and no ¹⁴N in a molecule. Where water or a CH₃, NH₃ or NH₄ group turns, a measured coupling is an average, and can be far smaller.", "The remaining notes are on the crystal's structure and ground state.", "In a crystal of molecules, the gap in r²SCAN+rVV10 was typically 35 to 45% narrower than by G₀W₀ in our tests."], "caution": "Some of these results are doubtful; see the notes after them.", "values": {"sites": {"C1": {"Vzz_1e21_V_per_m2": 3.13, "asymmetry": 0.64}, "C2": {"Vzz_1e21_V_per_m2": 2.85, "asymmetry": 0.6}, "C3": {"Vzz_1e21_V_per_m2": 3.17, "asymmetry": 0.59}, "C4": {"Vzz_1e21_V_per_m2": 3.16, "asymmetry": 0.11}, "C5": {"Vzz_1e21_V_per_m2": 3.17, "asymmetry": 0.14}, "C6": {"Vzz_1e21_V_per_m2": 3.37, "asymmetry": 0.69}, "H1": {"Vzz_1e21_V_per_m2": 2.76, "asymmetry": 0.07, "isotope": "2H", "quadrupole_coupling_size_MHz": 0.191, "highest_NQR_line_MHz": 0.147}, "H2": {"Vzz_1e21_V_per_m2": 2.41, "asymmetry": 0.27, "isotope": "2H", "quadrupole_coupling_size_MHz": 0.166, "highest_NQR_line_MHz": 0.136}, "H3": {"Vzz_1e21_V_per_m2": 2.87, "asymmetry": 0.03, "isotope": "2H", "quadrupole_coupling_size_MHz": 0.198, "highest_NQR_line_MHz": 0.15}, "H4": {"Vzz_1e21_V_per_m2": 2.75, "asymmetry": 0.1, "isotope": "2H", "quadrupole_coupling_size_MHz": 0.19, "highest_NQR_line_MHz": 0.147}, "H5": {"Vzz_1e21_V_per_m2": 3.57, "asymmetry": 0.13, "isotope": "2H", "quadrupole_coupling_size_MHz": 0.247, "highest_NQR_line_MHz": 0.193}, "H6": {"Vzz_1e21_V_per_m2": 3.27, "asymmetry": 0.13, "isotope": "2H", "quadrupole_coupling_size_MHz": 0.226, "highest_NQR_line_MHz": 0.177}, "H7": {"Vzz_1e21_V_per_m2": 2.75, "asymmetry": 0.1, "isotope": "2H", "quadrupole_coupling_size_MHz": 0.19, "highest_NQR_line_MHz": 0.148}, "O1": {"Vzz_1e21_V_per_m2": -14.2, "asymmetry": 0.37, "isotope": "17O", "quadrupole_coupling_size_MHz": 8.79, "highest_NQR_line_MHz": 2.57}, "O2": {"Vzz_1e21_V_per_m2": -12.9, "asymmetry": 0.84, "isotope": "17O", "quadrupole_coupling_size_MHz": 7.96, "highest_NQR_line_MHz": 2.16}, "N1": {"Vzz_1e21_V_per_m2": -9.63, "asymmetry": 0.91, "Vzz_axis": "at 88° to the line to its nearest atom, an H", "isotope": "14N", "quadrupole_coupling_size_MHz": 4.76, "highest_NQR_line_MHz": 4.65}, "N2": {"Vzz_1e21_V_per_m2": -9.16, "asymmetry": 0.36, "Vzz_axis": "at 59° to its shortest bond (to C)", "isotope": "14N", "quadrupole_coupling_size_MHz": 4.53, "highest_NQR_line_MHz": 3.8}}}, "structure": {"cell": {"a": 23.927, "b": 27.971, "c": 3.604}, "sites": [["C", "16b", 0.0015, 0.1921, 0], ["C", "16b", 0.0095, 0.1074, 0.9218], ["C", "16b", 0.0173, 0.4406, 0.4376], ["C", "16b", 0.023, 0.3528, 0.5082], ["C", "16b", 0.0655, 0.1145, 0.831], ["C", "16b", 0.0861, 0.1608, 0.8309], ["H", "16b", 0.0232, 0.2763, 0.5625], ["H", "16b", 0.0524, 0.0238, 0.6921], ["H", "16b", 0.0668, 0.3568, 0.578], ["H", "16b", 0.0931, 0.0853, 0.7599], ["H", "16b", 0.1005, 0.4968, 0.7608], ["H", "16b", 0.1045, 0.2501, 0.8136], ["H", "16b", 0.1293, 0.1675, 0.7586], ["O", "16b", 0.0648, 0.4456, 0.5654], ["O", "16b", 0.1157, 0.0189, 0.4446], ["N", "16b", 0.0124, 0.0223, 0.8039], ["N", "16b", 0.0552, 0.1992, 0.9141]], "relaxed_in": "r²SCAN+rVV10", "starting_structure": "a measured one from the Crystallography Open Database"}, "ground_state": {"method": "r²SCAN+rVV10", "program": "dft", "energy_above_hull_meV_per_atom": 210, "magnetic_order": "none"}, "notes_on_the_results": {"notes": ["By Löwdin's projections, N1's p orbital along the axis of Vzz holds 1.61 electrons, and the two across it 1.18 each on average; N2's p orbital along the axis of Vzz holds 1.59 electrons, and the two across it 1.15 each on average. These counts move charge from anions to cations, so they compare only between sites with like neighbours, and to about 0.03 electron. In our tests such counts followed large changes of a gradient, but not always those of about 10%.", "Where the asymmetry is near 1, Vzz's sign and axis say little."]}, "run_times": {"this_property": ["r²SCAN+rVV10 single point with electric field gradients (68 atoms, 80 k-points): 16 s on 16 vCPUs (AMD EPYC).", "r²SCAN+rVV10 single point (68 atoms, 80 k-points): 66 s on 16 vCPUs (Intel Xeon).", "Together these used 22 vCPU-minutes."]}}